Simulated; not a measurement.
{"reaction": "[Ba(NMe2)2]2 → 2 Ba(NMe2)2", "what": "Splitting the dimer of bis(dimethylamido)barium, in the gas", "ligands": {"NMe2": "dimethylamido"}, "about": "Each species is calculated as one uncharged molecule in vacuum, in its lowest form found, whatever its form in a real solid, liquid or vapour. Molecules are chosen to fill series, and some have never been made.", "series": ["Splitting the dimer of M(NMe2)2, in the gas", "Splitting the dimer of BaZ2, in the gas"], "method": {"program": "The DFT code, in Gaussian basis sets, with all electrons and scalar relativity (X2C).", "structures": "Shapes, conformers and spins were searched with the learned potential OrbMol-v2. The lowest few of each spin were then relaxed in PBE0-D3(BJ), which also gave the harmonic vibrations. That used x2c-TZVPPall on C and H, and the energies' basis on other atoms.", "energies": "Single points on those structures, each with a search for lower electronic states, in x2c-TZVPPall (quadruple zeta from K on) with added diffuse functions, and with no counterpoise correction. Open shells are unrestricted, and so is a singlet where that lowers it. Each species has the spin that is lowest in ωB97M-V, which is the main method. ωB97M(2) is a double hybrid.", "CCSD(T)": "On restricted Hartree–Fock orbitals, in x2c-TZVPPall, plus MP2's change on going to x2c-QZVPPall with added diffuse functions. Hf to Hg instead have cc-pwCVTZ-PP and cc-pwCVQZ-PP, with core potentials. The valence is correlated, with any shells just under it, and the rest is frozen. It isn't extrapolated to a complete basis.", "thermal_terms": "An ideal gas at 1 bar, of rigid rotors with PBE0-D3(BJ)'s unscaled harmonic vibrations. The entropy of modes under about 100 cm⁻¹ is damped by Grimme's formula. Only one conformer counts, so entropies and free energies of floppy molecules are rough. All the methods share these terms, and the spin–orbit shift.", "charges_and_bond_orders": "Intrinsic charges and spin populations come from the DFT code's own form of intrinsic atomic orbitals, and bond orders are Wiberg–Mayer indices in similar orbitals.", "spin_orbit_coupling": "Its shift is that of self-consistent two-component PBE0, in a triple-zeta basis with spin–orbit core potentials on heavy atoms. A light degenerate radical has its first-order lowering instead, and a free F, Cl or Br atom has its hydride's shift plus that lowering (an atom's from the DFT code's built-in PBE atom)."}, "check_against_measurements": "This reaction counts as unchecked, as the check had too few cases like it. On 20 measured enthalpies of splitting dimers (halides of Li, Na, K, Al, Ga, In, Sn and Fe, and Al2Me6), ωB97M-V is off by a mean of 5 kJ/mol (3.1%), and passes the marks that were set beforehand.", "check_of_the_search": "Of 139 random reactions that were searched again, with 2.5 times the effort and other random starts, 0 of 263 species and 2 of 32 saddles came out over 4 kJ/mol lower. The largest fall in a barrier was 41 kJ/mol (13%). The reaction enthalpies moved by a mean of 0.1 kJ/mol (0.04%). That leaves out 1 whose repeat hadn't ended.", "products_less_reactants": {"enthalpy_at_298_K_kJ_per_mol": {"ωB97M-V": 227.3, "PBE0-D3(BJ)": 204.1, "r²SCAN-D4": 209.0, "ωB97M(2)": 226.6, "CCSD(T)": 227.5}, "agreement": "The 5 values agree on its sign. They span 23 kJ/mol, or 10% of ωB97M-V's.", "its_parts_kJ_per_mol": {"ωB97M-V electronic energy": 230.7, "spin–orbit shift": 0.0, "PBE0-D3(BJ) zero-point energy": -3.8, "heating to 298 K": 0.4}, "PBE0-D3(BJ)_entropy_at_298_K_J_per_mol_K": 197, "ωB97M-V_Gibbs_energy_at_1_bar_kJ_per_mol": {"298 K": 168, "500 K": 129, "700 K": 91}, "D3(BJ)_dispersion's_part_of_PBE0's_value_kJ_per_mol": 42.9}, "ceilings_on_the_rate": {"method": "A rough ceiling, as no path was searched: the equilibrium constant, times the rate at which the two products would rejoin if every collision of hard spheres 5 Å across did so, and at most kT/h. A barrier to rejoining, a change of spin or the need to line up makes the real rate lower, perhaps by powers of ten. It's the forward rate alone, in the high-pressure limit, so a small molecule at a reactor's pressure can be far slower, and a surface far faster. The rates aren't checked against measurements, and an error of 10 kJ/mol changes one 8-fold at 300 °C. The methods share their entropies, whose error can be tenfold too, and isn't in the spread.", "200 °C": {"log10_of_the_rate_per_s": {"ωB97M-V": -5.5, "PBE0-D3(BJ)": -3.0, "r²SCAN-D4": -3.5, "ωB97M(2)": -5.5, "CCSD(T)": -5.6}, "spread_across_methods_in_powers_of_ten": 2.6, "in_ωB97M-V": {"set_by": "the products' parting", "ΔH_kJ_per_mol": 225, "log10_of_the_prefactor_of_exp(−ΔH/RT)_per_s": 19.3}}, "300 °C": {"log10_of_the_rate_per_s": {"ωB97M-V": -1.2, "PBE0-D3(BJ)": 0.9, "r²SCAN-D4": 0.4, "ωB97M(2)": -1.2, "CCSD(T)": -1.3}, "spread_across_methods_in_powers_of_ten": 2.1, "in_ωB97M-V": {"set_by": "the products' parting", "ΔH_kJ_per_mol": 223, "log10_of_the_prefactor_of_exp(−ΔH/RT)_per_s": 19.1}}, "400 °C": {"log10_of_the_rate_per_s": {"ωB97M-V": 1.7, "PBE0-D3(BJ)": 3.5, "r²SCAN-D4": 3.2, "ωB97M(2)": 1.8, "CCSD(T)": 1.7}, "spread_across_methods_in_powers_of_ten": 1.8, "in_ωB97M-V": {"set_by": "the products' parting", "ΔH_kJ_per_mol": 221, "log10_of_the_prefactor_of_exp(−ΔH/RT)_per_s": 18.9}}}, "species": [{"species": "[Ba(NMe2)2]2", "name": "bis(dimethylamido)barium dimer", "formula": "C8H24Ba2N4", "spin": "singlet", "starts_relaxed": {"by the learned potential": 72, "by DFT, until clearly higher": 4}, "in_PBE0-D3(BJ)": {"bonds_to_the_centre": [{"ligand": "NMe2", "count": 1, "distances_Å": {"Ba–N": 2.439}, "bond_order": 0.3, "relaxed_force_constant_N_per_m": 119, "ligand's_intrinsic_charge_e": -0.96}, {"ligand": "NMe2", "count": 1, "binds": "bridging", "distances_Å": {"Ba–N": [2.618, 2.655]}, "sum_of_those_bonds'_orders": 0.37, "ligand's_intrinsic_charge_e": -0.93}, {"ligand": "NMe2", "count": 1, "binds": "bridging", "distances_Å": {"Ba–N": [2.499, 2.816]}, "sum_of_those_bonds'_orders": 0.4, "ligand's_intrinsic_charge_e": -0.92}, {"ligand": "NMe2", "count": 1, "binds": "bridging", "distances_Å": {"Ba–N": [2.499, 3.01]}, "sum_of_those_bonds'_orders": 0.33, "ligand's_intrinsic_charge_e": -0.94}], "angles_degrees": {"N–Ba–N": [71, 79, 94, 107, 165]}, "distance_between_the_centres_Å": 3.646, "bond_order_between_the_centres": 0.0, "centre's_charge_e": {"intrinsic": 1.88, "Bader": 1.53}, "dipole_moment_D": 7.21, "highest_filled_level_eV": -4.04, "orbital_gap_eV": 3.04, "zero_point_energy_kJ_per_mol": 834.7, "entropy_at_298_K_J_per_mol_K": 695, "strongest_harmonic_infrared_bands_[cm⁻¹,km/mol]": [[953, 244], [2719, 282], [2864, 362], [2880, 322], [2914, 367]], "atoms_Å": "Ba 0.000 0.000 0.000; C 0.301 -2.423 2.032; N 1.176 -1.360 1.649; C 2.467 -1.542 2.232; H 0.108 -2.478 3.122; H 0.666 -3.430 1.740; H -0.692 -2.321 1.556; H 2.948 -2.497 1.936; H 3.149 -0.739 1.930; H 2.451 -1.549 3.339; C -0.585 -2.956 -1.657; N -1.222 -1.671 -1.663; C -2.455 -1.753 -2.382; H -1.247 -3.768 -1.315; H 0.300 -2.965 -1.013; H -0.241 -3.295 -2.672; H -2.992 -0.799 -2.373; H -3.140 -2.523 -1.992; H -2.333 -2.036 -3.465; Ba 0.103 -0.523 -3.607; C 2.708 0.739 -1.346; N 1.984 -0.330 -1.971; C 2.740 -1.555 -1.873; H 2.903 0.574 -0.263; H 3.708 0.903 -1.783; H 2.171 1.690 -1.444; H 2.861 -1.915 -0.838; H 3.754 -1.463 -2.300; H 2.243 -2.371 -2.419; C -0.014 2.645 -2.897; N -0.794 1.517 -2.475; C -1.921 1.959 -1.720; H 0.400 3.243 -2.060; H 0.862 2.330 -3.488; H -0.577 3.361 -3.524; H -1.648 2.512 -0.787; H -2.579 2.658 -2.266; H -2.552 1.115 -1.416"}}, {"species": "Ba(NMe2)2", "name": "bis(dimethylamido)barium", "formula": "C4H12BaN2", "spin": "singlet", "starts_relaxed": {"by the learned potential": 32, "by DFT, until clearly higher": 3}, "in_PBE0-D3(BJ)": {"bonds_to_the_centre": [{"ligand": "NMe2", "count": 2, "distances_Å": {"Ba–N": 2.384}, "bond_order": 0.36, "relaxed_force_constant_N_per_m": 143, "ligand's_intrinsic_charge_e": -0.96}], "angles_degrees": {"N–Ba–N": [117]}, "centre's_charge_e": {"intrinsic": 1.93, "Bader": 1.49}, "dipole_moment_D": 5.47, "highest_filled_level_eV": -4.59, "orbital_gap_eV": 3.42, "zero_point_energy_kJ_per_mol": 415.5, "entropy_at_298_K_J_per_mol_K": 446, "strongest_harmonic_infrared_bands_[cm⁻¹,km/mol]": [[962, 264], [1219, 151], [2890, 399], [2905, 862], [2959, 213]], "atoms_Å": "Ba 0.000 0.000 0.000; C -0.836 3.183 0.047; N -0.474 2.161 -0.887; C -0.470 2.668 -2.228; H -0.145 4.048 0.047; H -1.846 3.602 -0.125; H -0.840 2.795 1.080; H -1.456 3.056 -2.546; H -0.193 1.883 -2.941; H 0.244 3.499 -2.373; C 0.752 -1.683 -2.983; N 0.607 -1.700 -1.557; C 0.891 -2.998 -1.028; H 0.074 -2.391 -3.495; H 0.533 -0.687 -3.386; H 1.773 -1.945 -3.317; H 0.780 -3.013 0.070; H 1.922 -3.345 -1.236; H 0.221 -3.790 -1.414"}}], "notes_on_the_results": {"remarks": ["The dimer is bridged by 3 NMe2."]}, "run_times": ["search over shapes, conformers and spins, with the learned potential OrbMol-v2, 2 runs (19 to 38 atoms): 93 to 669 s each on 4 vCPUs (AMD EPYC).", "PBE0-D3(BJ) relaxations and vibrations, in the DFT code (38 atoms): 1,923 s on 16 vCPUs (AMD EPYC).", "single points in four functionals, with PBE0's charges and bond orders, in the DFT code (38 atoms): 444 s on 16 vCPUs (AMD EPYC).", "PBE0-D3(BJ) relaxations and vibrations, in the DFT code (19 atoms): 541 s on 8 vCPUs (AMD EPYC).", "single points in four functionals, with PBE0's charges and bond orders, in the DFT code (19 atoms): 146 s on 8 vCPUs (AMD EPYC).", "PBE0 single points without and with spin–orbit coupling, in the DFT code (38 atoms): 36 s on 16 vCPUs (AMD EPYC).", "CCSD(T) in a triple-zeta basis, and MP2 in a quadruple-zeta one, in the DFT code (38 atoms): 201 s on one H200.", "PBE0 single points without and with spin–orbit coupling, in the DFT code (19 atoms): 12 s on 8 vCPUs (AMD EPYC).", "CCSD(T) in a triple-zeta basis, and MP2 in a quadruple-zeta one, in the DFT code (19 atoms): 341 s on 32 vCPUs (AMD EPYC)."]}